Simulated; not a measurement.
{"material": "amorphous SiO₂/largely crystalline HfO₂ with an oxide layer of 50% Dy and 50% V", "family": "dipole layers between amorphous silica and largely crystalline hafnia", "design": {"dopant": "Dy", "codopant": "V", "share": 50}, "added_cations_1e14_per_cm2": {"Dy": 3.63, "V": 3.63}, "method": "Learned potentials made this structure. NEP89 quenched the two films, and PET-MAD relaxed them, and then, with every mass set to 25 u, melted the middle of the stack at 5000 K, held it at 3200 K for 4.5 ps, cooled it to 1400 K in 9 ps and then to 100 K, and relaxed it. r²SCAN in our DFT code at 500 eV (PAW, Γ point, dipole correction) then relaxed it for up to 12 steps, towards 0.12 eV/Å. Atoms tagged 0 stayed where the potentials put them, and those tagged 2 moved as one body. The undoped stacks' and crystalline oxides' values were calculated beforehand in our DFT code, with the same PAW files. A threshold shift is the vacuum step of a blank, which is the same stack with a layer of HfO₂, less this stack's. The learned potential is poor for open 4f shells, so it melted Y in place of Dy, and only the DFT relaxation tells the two apart. There Dy is trivalent, with its 4f electrons held in the core, so their levels are left out of the gap.", "check_against_measurements": "This method missed its check: for six elements, differences between mean shifts were 0.32 V off, where 0.25 was allowed and predicting no change gives 0.44. That supports a large change's direction, and not its size. The other quantities are unchecked. Measured with Dy alone, in other stacks: about −0.25 V from a 1 nm cap, of which an unknown share reached the interface (Van Elshocht et al., Journal of Vacuum Science and Technology B 27, 209, 2009). No measured shift was compared for V.", "limits": "There is no silicon channel, gate metal or fixed charge, and the layer was put at the interface by hand. The potentials have no explicit long-range electrostatics. PET-MAD's energies favour large dipoles more than r²SCAN's do, so it probably exaggerates differences between layers. The slab's free faces can set its gap. The melt's height is fixed by an assumed volume for each oxide, which the added thickness mostly repeats.", "note": "This is one small glass. Its step scatters from glass to glass by 0.6 to 1.2 V, depending on the layer, so only the mean of many is a prediction. A state's shares are as our DFT code divides it among the atoms, and another division would give other shares.", "caution": "Some of these results are doubtful; see the notes after them.", "zero_of_the_shifts": "The blank only adds HfO₂ to HfO₂, which should shift nothing, yet its vacuum step lies 0.26 ± 0.05 V from that of the stack with no layer, for an unknown cause. So the zero of these shifts is unsure by about that much, and those from the blank were mostly more negative than the measured ones.", "threshold_shift_of_all_cells_V": {"mean": -0.297, "standard_error": 0.083, "cells": 126, "mean_from_the_stack_with_no_layer": -0.037}, "r2SCAN": {"vacuum_step_hafnia_less_silica_eV": -2.021, "slab_gap_eV": 2.284, "highest_filled_state_shares": {"O": 0.95, "Si": 0.03, "Hf": 0.0, "V": 0.0, "Dy": 0.01}, "lowest_empty_state_shares": {"O": 0.23, "Si": 0.0, "Hf": 0.03, "V": 0.72, "Dy": 0.01}, "threshold_shift_V": 0.244, "largest_force_left_eV_per_angstrom": 0.099, "dopants": {"Dy": {"effective_coordination_number": 5.78, "oxygen_bond_angstrom": 2.273, "share_of_its_oxygens_on_Si": 0.32, "share_of_its_oxygens_on_Hf": 0.53}, "V": {"effective_coordination_number": 4.04, "oxygen_bond_angstrom": 1.724, "share_of_its_oxygens_on_Si": 0.0, "share_of_its_oxygens_on_Hf": 0.71}}, "Si_O_Si_bridges": 45, "oxygens_on_one_Si": 6, "O_O_bonds": 0}, "structure_from_the_learned_potentials": {"cell_angstrom": [10.5, 10.5, 30.0], "elements": "O O Si O Si Si Si O O O O Si O O O O O O O Si O Si O Si O Si Si O O Si O Si O O O O O Si O O Si O Si Si O O Si O O O O Si Si O O O Si O Si O O O O O O O O Si O Si Si O O O O O Hf O O Hf Hf Hf O O Hf O O O O O Hf O O Hf Hf Hf Hf O O O O O Hf O Hf O O O Hf O O O O O O O Hf Hf Hf Hf Hf O Hf Hf O O O O O O Hf O O Hf O O O Hf O O Hf O O O O V O V O O Dy V O O Dy O O O Dy V O O O O O O Dy O", "tags": "101011100100100101101010100100100100001110111010000001001110011101100010112121111111211222211212121111211221211222221111112121111111211112211111111111111111111111111111", "positions_angstrom": [[3.708, 1.331, 9.99], [4.858, 1.587, 7.632], [5.065, 6.993, 9.519], [4.294, 5.002, 6.71], [10.254, 1.088, 10.686], [3.4, 1.574, 11.568], [9.802, 8.033, 11.578], [9.667, 4.363, 6.114], [8.791, 8.791, 8.258], [10.185, 1.262, 12.268], [9.619, 6.216, 7.778], [8.195, 3.984, 6.735], [4.18, 6.235, 10.656], [8.882, 0.385, 5.163], [7.023, 5.058, 6.379], [9.821, 2.565, 10.059], [2.601, 3.229, 5.898], [2.864, 0.147, 12.228], [4.95, 1.958, 12.156], [2.325, 1.642, 5.999], [9.856, 6.796, 12.636], [7.65, 1.052, 6.009], [0.439, 9.068, 12.111], [9.894, 7.629, 8.514], [2.655, 8.33, 11.102], [5.708, 5.776, 6.967], [1.197, 8.036, 6.238], [9.757, 4.2, 12.531], [0.794, 8.129, 7.836], [0.125, 5.529, 6.684], [5.984, 8.168, 10.228], [8.999, 10.402, 8.263], [2.305, 1.253, 7.602], [1.16, 0.255, 10.326], [0.942, 1.291, 5.256], [7.701, 0.554, 7.561], [5.988, 5.991, 8.554], [3.509, 1.893, 8.509], [6.572, 0.0, 11.646], [8.33, 8.631, 11.521], [3.031, 6.825, 11.665], [0.524, 9.231, 5.386], [6.728, 8.852, 11.554], [1.792, 9.684, 11.425], [7.086, 2.113, 10.182], [8.339, 3.732, 8.332], [0.333, 5.525, 12.649], [3.242, 3.494, 8.518], [4.696, 9.592, 7.075], [5.389, 7.23, 6.305], [7.774, 2.646, 5.956], [4.857, 0.524, 6.374], [4.173, 8.086, 6.983], [7.965, 4.42, 10.78], [3.883, 7.493, 8.476], [3.593, 0.827, 5.39], [8.316, 3.165, 9.812], [1.014, 4.922, 13.965], [8.07, 4.2, 12.38], [1.544, 5.079, 7.344], [6.196, 0.616, 5.475], [7.395, 5.366, 13.215], [2.352, 2.7, 11.935], [10.14, 7.454, 10.098], [0.556, 6.672, 5.617], [9.162, 0.209, 9.834], [1.629, 5.92, 11.692], [10.387, 0.167, 5.743], [2.803, 8.039, 6.122], [2.924, 4.26, 7.114], [6.523, 1.624, 11.632], [10.269, 0.291, 7.353], [5.081, 2.784, 21.606], [8.512, 1.036, 22.069], [6.11, 4.548, 23.013], [3.258, 4.301, 16.697], [1.835, 6.294, 23.99], [4.997, 6.288, 21.609], [5.114, 1.916, 18.876], [1.274, 6.42, 20.493], [4.649, 10.496, 19.036], [9.038, 9.58, 17.089], [3.72, 6.759, 13.144], [8.476, 8.017, 22.063], [9.52, 1.045, 23.768], [10.476, 5.312, 16.663], [9.999, 2.808, 18.883], [6.108, 1.047, 23.02], [8.306, 2.795, 24.115], [3.165, 8.046, 23.952], [6.998, 6.3, 22.395], [7.758, 9.868, 20.442], [2.935, 7.891, 20.299], [1.835, 9.791, 23.994], [4.047, 8.033, 22.049], [6.999, 2.796, 22.396], [1.678, 2.731, 20.158], [8.304, 6.29, 24.11], [7.777, 4.807, 18.284], [8.111, 8.066, 18.244], [0.52, 1.063, 20.563], [0.607, 4.392, 20.627], [9.522, 4.546, 23.755], [10.353, 8.102, 16.682], [9.592, 2.18, 16.913], [3.161, 1.043, 23.941], [0.084, 2.788, 23.052], [5.141, 7.909, 15.48], [6.998, 9.797, 22.398], [8.535, 4.668, 21.962], [2.54, 6.189, 22.129], [8.304, 9.791, 24.121], [0.083, 6.293, 23.054], [0.082, 9.791, 23.063], [6.108, 8.047, 23.022], [0.795, 4.541, 24.828], [4.108, 4.525, 22.105], [4.085, 1.078, 22.147], [4.29, 3.683, 18.416], [9.095, 4.404, 19.954], [6.571, 6.828, 18.584], [9.799, 6.31, 19.742], [9.52, 8.046, 23.764], [9.036, 8.187, 20.083], [3.163, 4.547, 23.94], [1.624, 6.57, 18.522], [3.119, 0.934, 20.295], [2.581, 9.77, 22.12], [2.888, 3.019, 14.539], [5.86, 3.479, 16.699], [5.913, 6.496, 14.035], [5.054, 9.863, 21.283], [0.795, 1.046, 24.837], [8.982, 1.034, 19.991], [6.914, 5.958, 15.998], [3.729, 1.602, 16.366], [0.477, 8.222, 20.893], [1.834, 2.792, 23.988], [0.794, 8.04, 24.835], [7.316, 6.53, 20.363], [1.632, 9.801, 20.151], [3.341, 4.239, 20.138], [2.332, 2.702, 18.276], [2.577, 2.754, 22.112], [4.918, 5.691, 18.307], [7.256, 4.433, 16.656], [5.361, 8.358, 18.915], [0.766, 6.685, 16.938], [8.372, 0.906, 18.03], [7.333, 2.682, 12.697], [3.531, 7.57, 17.974], [5.841, 9.547, 15.641], [7.53, 9.306, 15.785], [5.565, 0.303, 14.542], [5.059, 2.507, 14.59], [5.018, 4.722, 14.29], [5.3, 10.15, 17.12], [9.873, 0.489, 15.997], [0.833, 2.622, 13.464], [2.526, 2.721, 16.326], [2.268, 6.948, 16.082], [10.114, 9.719, 19.071], [0.816, 2.55, 15.891], [6.198, 8.084, 12.857], [8.394, 3.396, 15.861], [2.834, 9.702, 18.481], [2.971, 5.361, 14.692], [7.844, 2.771, 20.446]]}, "structure_after_r2SCAN": {"cell_angstrom": [10.5, 10.5, 30.0], "elements": "O O Si O Si Si Si O O O O Si O O O O O O O Si O Si O Si O Si Si O O Si O Si O O O O O Si O O Si O Si Si O O Si O O O O Si Si O O O Si O Si O O O O O O O O Si O Si Si O O O O O Hf O O Hf Hf Hf O O Hf O O O O O Hf O O Hf Hf Hf Hf O O O O O Hf O Hf O O O Hf O O O O O O O Hf Hf Hf Hf Hf O Hf Hf O O O O O O Hf O O Hf O O O Hf O O Hf O O O O V O V O O Dy V O O Dy O O O Dy V O O O O O O Dy O", "tags": "101011100100100101101010100100100100001110111010000001001110011101100010112121111111211222211212121111211221211222221111112121111111211112211111111111111111111111111111", "positions_angstrom": [[3.697, 1.307, 9.984], [4.858, 1.587, 7.632], [5.058, 6.975, 9.511], [4.294, 5.002, 6.71], [10.249, 1.051, 10.68], [3.393, 1.534, 11.558], [9.802, 7.984, 11.582], [9.667, 4.363, 6.114], [8.791, 8.791, 8.258], [10.176, 1.219, 12.26], [9.619, 6.216, 7.778], [8.195, 3.984, 6.735], [4.176, 6.193, 10.631], [8.882, 0.385, 5.163], [7.023, 5.058, 6.379], [9.823, 2.531, 10.048], [2.601, 3.229, 5.898], [2.844, 0.119, 12.229], [4.951, 1.884, 12.151], [2.325, 1.642, 5.999], [9.858, 6.727, 12.62], [7.65, 1.052, 6.009], [0.441, 9.009, 12.133], [9.894, 7.629, 8.514], [2.667, 8.285, 11.146], [5.708, 5.776, 6.967], [1.197, 8.036, 6.238], [9.769, 4.124, 12.501], [0.794, 8.129, 7.836], [0.125, 5.529, 6.684], [5.971, 8.136, 10.24], [8.999, 10.402, 8.263], [2.305, 1.253, 7.602], [1.145, 0.193, 10.33], [0.942, 1.291, 5.256], [7.701, 0.554, 7.561], [5.988, 5.991, 8.554], [3.509, 1.893, 8.509], [6.568, -0.061, 11.644], [8.33, 8.584, 11.534], [3.037, 6.762, 11.658], [0.524, 9.231, 5.386], [6.728, 8.792, 11.562], [1.782, 9.634, 11.435], [7.085, 2.068, 10.169], [8.339, 3.732, 8.332], [0.337, 5.458, 12.617], [3.242, 3.494, 8.518], [4.696, 9.592, 7.075], [5.389, 7.23, 6.305], [7.774, 2.646, 5.956], [4.857, 0.524, 6.374], [4.173, 8.086, 6.983], [7.953, 4.367, 10.781], [3.883, 7.493, 8.476], [3.593, 0.827, 5.39], [8.316, 3.126, 9.796], [1.018, 4.852, 13.932], [8.085, 4.116, 12.37], [1.544, 5.079, 7.344], [6.196, 0.616, 5.475], [7.436, 5.277, 13.227], [2.353, 2.666, 11.927], [10.149, 7.436, 10.096], [0.556, 6.672, 5.617], [9.149, 0.189, 9.836], [1.632, 5.864, 11.669], [10.387, 0.167, 5.743], [2.803, 8.039, 6.122], [2.924, 4.26, 7.114], [6.528, 1.558, 11.614], [10.269, 0.291, 7.353], [5.132, 2.539, 21.585], [8.553, 0.798, 22.045], [6.152, 4.305, 22.987], [3.294, 4.103, 16.661], [1.877, 6.052, 23.964], [5.045, 6.041, 21.589], [5.138, 1.7, 18.824], [1.319, 6.173, 20.482], [4.696, 10.273, 19.007], [9.092, 9.358, 17.072], [3.739, 6.639, 13.128], [8.521, 7.777, 22.043], [9.562, 0.803, 23.742], [10.544, 5.058, 16.64], [10.06, 2.566, 18.853], [6.15, 0.805, 22.995], [8.348, 2.553, 24.089], [3.207, 7.803, 23.926], [7.04, 6.058, 22.369], [7.806, 9.63, 20.424], [2.989, 7.626, 20.266], [1.878, 9.549, 23.968], [4.093, 7.789, 22.023], [7.041, 2.554, 22.37], [1.75, 2.489, 20.123], [8.346, 6.047, 24.084], [7.815, 4.572, 18.267], [8.173, 7.839, 18.227], [0.577, 0.828, 20.544], [0.658, 4.135, 20.617], [9.564, 4.304, 23.729], [10.379, 7.846, 16.659], [9.63, 1.958, 16.898], [3.203, 0.801, 23.915], [0.126, 2.545, 23.026], [5.187, 7.741, 15.493], [7.041, 9.555, 22.372], [8.577, 4.437, 21.932], [2.591, 5.943, 22.109], [8.346, 9.549, 24.095], [0.125, 6.051, 23.028], [0.124, 9.549, 23.037], [6.15, 7.805, 22.996], [0.838, 4.298, 24.802], [4.155, 4.282, 22.086], [4.128, 0.839, 22.126], [4.336, 3.47, 18.361], [9.16, 4.154, 19.934], [6.617, 6.624, 18.552], [9.846, 6.059, 19.746], [9.563, 7.803, 23.738], [9.086, 7.94, 20.068], [3.205, 4.305, 23.914], [1.65, 6.337, 18.509], [3.166, 0.7, 20.27], [2.626, 9.525, 22.093], [2.907, 2.908, 14.503], [5.889, 3.295, 16.664], [5.933, 6.38, 14.018], [5.101, 9.616, 21.266], [0.837, 0.803, 24.811], [9.043, 0.792, 19.974], [6.972, 5.77, 15.996], [3.726, 1.389, 16.253], [0.529, 7.976, 20.889], [1.876, 2.55, 23.962], [0.836, 7.798, 24.809], [7.349, 6.338, 20.336], [1.675, 9.554, 20.131], [3.398, 3.986, 20.107], [2.387, 2.482, 18.22], [2.628, 2.511, 22.09], [4.957, 5.488, 18.288], [7.303, 4.232, 16.629], [5.417, 8.155, 18.87], [0.809, 6.447, 16.923], [8.416, 0.67, 18.016], [7.339, 2.603, 12.688], [3.572, 7.332, 17.96], [5.876, 9.392, 15.613], [7.567, 9.163, 15.77], [5.594, 0.153, 14.528], [5.073, 2.374, 14.568], [5.064, 4.596, 14.292], [5.326, 9.983, 17.092], [9.987, 0.263, 16.032], [0.837, 2.57, 13.455], [2.538, 2.53, 16.284], [2.321, 6.736, 16.09], [10.167, 9.481, 19.061], [0.834, 2.38, 15.838], [6.217, 8.0, 12.865], [8.422, 3.17, 15.834], [2.886, 9.456, 18.474], [3.002, 5.21, 14.658], [7.903, 2.533, 20.428]]}, "notes_on_the_results": {"known_limit": "Where our DFT code holds a lanthanide's 4f shell in the core, it uses pslibrary's PAW files with an added f projector. That projector was set by agreement with VASP, so a repeat in VASP isn't wholly independent. "}, "run_times": ["melt and quench of 2 cells with the learned potential PET-MAD, 64 runs (168 atoms): 2,543 to 5,725 s each on 4 vCPUs (AMD EPYC, Intel Xeon).", "r²SCAN relaxation in our DFT code, 128 runs (168 atoms): 115 to 1,198 s each on 16 vCPUs (AMD EPYC, Intel Xeon).", "HSE06 single point in our DFT code, 4 runs (168 atoms): 693 to 1,513 s each on 16 vCPUs (AMD EPYC, Intel Xeon)."]}